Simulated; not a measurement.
{"formula": "Mg6PtSn2", "space_group": "Immm", "property": "plasma frequency and Fermi velocity", "method": {"name": "r²SCAN", "program": "The DFT code and BoltzTraP2 26.3.1", "known_error": "In our tests on 28 metals, its plasma frequencies missed the measured ones by 13% in the median and were mostly too high, most of all in the magnets Fe and FeSn, at 1.7 and 2.6 times the measured."}, "notes": ["BoltzTraP2 interpolated the bands from 2887 irreducible k-points. The sums over the Fermi surface are at 300 K, without spin–orbit coupling. The plasma frequency is Drude's, unscreened. All electrons are taken to have one mean free path λ, which isn't calculated. Correlations that make electrons heavier are left out."], "structure": {"cell": {"a": 4.678, "b": 6.686, "c": 13.815}, "sites": [["Mg", "4g", 0, 0.219, 0], ["Mg", "8l", 0, 0.2592, 0.346], ["Pt", "2b", 0, 0.5, 0.5], ["Sn", "4j", 0.5, 0, 0.333]], "relaxed_in": "r²SCAN", "starting_structure": "a calculated one from the Alexandria database"}, "values": {"plasma_frequency_eV": 3.97, "rms_fermi_velocity_1e5_m_per_s": 5.9, "resistivity_times_mean_free_path_1e-16_ohm_m2": 20.1, "lowest_plasma_frequency_eV": 3.78, "highest_plasma_frequency_eV": 4.09, "resistivity_times_mean_free_path_along_best_axis_1e-16_ohm_m2": 18.9, "resistivity_times_mean_free_path_along_worst_axis_1e-16_ohm_m2": 21.5}, "ground_state": {"method": "r²SCAN", "program": "dft", "energy_above_hull_meV_per_atom": 72, "magnetic_order": "none"}, "notes_on_the_results": {"notes": ["The plasma frequency is 4.09 eV along a, 4.05 along b and 3.78 along c, with a root mean square of 3.97. On their own k-mesh, these sums have 0.42 states per eV and atom at the Fermi level.", "The resistivity times λ is 18.9 × 10⁻¹⁶ Ω m² along a, 20.1 along b and 21.5 along c, with a harmonic mean of 20.1."]}, "run_times": {"this_property": ["r²SCAN single point with band energies (9 atoms, 192 k-points, bands at 65 k-points): 20 s on 4 vCPUs (AMD EPYC).", "r²SCAN single point with band energies, 9 runs (9 atoms, 192 k-points): from 9 s (bands at 159 k-points) to 29 s (bands at 1,444 k-points) on 16 vCPUs (AMD EPYC), summing to 2.6 min.", "BoltzTraP2, band interpolation and Boltzmann transport, 5 runs (9 atoms, 4 bands): from 6 s (65 irreducible k-points) to 66 s (2,887 irreducible k-points) on 4 vCPUs (AMD EPYC), summing to 99 s.", "Together these used 50 vCPU-minutes."]}}